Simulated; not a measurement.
{"formula": "Ca3Cu2Ga3", "space_group": "Cmcm", "property": "electric field gradients and quadrupole couplings", "method": {"name": "r²SCAN", "program": "dft", "known_error": "In our tests on 74 crystals, 83 quadrupole couplings of various elements lay typically 10% from the measured ones, and within 25% four times in five, though small ones can be far off."}, "notes": ["The gradients are for atoms at rest. Vzz is the tensor's principal value of largest size. A coupling is the size of eQVzz/h, for the isotope's tabulated quadrupole moment Q (Stone, IAEA, INDC(NDS)-0833, 2021). A site's number counts its element's sites in the structure's order."], "caution": "Some of these results are doubtful; see the notes after them.", "structure": {"cell": {"a": 4.442, "b": 10.259, "c": 14.729}, "sites": [["Ca", "4c", 0, 0.112, 0.25], ["Ca", "8f", 0, 0.4082, 0.1081], ["Cu", "8f", 0, 0.2955, 0.597], ["Ga", "4c", 0, 0.8093, 0.25], ["Ga", "8f", 0, 0.1225, 0.0379]], "relaxed_in": "r²SCAN", "starting_structure": "a calculated one from the Alexandria database"}, "values": {"sites": {"Ca1": {"Vzz_1e21_V_per_m2": -0.97, "asymmetry": 0.63, "isotope": "43Ca", "quadrupole_coupling_size_MHz": 0.958, "highest_NQR_line_MHz": 0.197}, "Ca2": {"Vzz_1e21_V_per_m2": 1.2, "asymmetry": 0.25, "isotope": "43Ca", "quadrupole_coupling_size_MHz": 1.18, "highest_NQR_line_MHz": 0.252}, "Cu": {"Vzz_1e21_V_per_m2": 2.75, "asymmetry": 0.28, "Vzz_axis": "at 87° to its shortest bond (to Ga)", "isotope": "63Cu", "quadrupole_coupling_size_MHz": 14.6, "highest_NQR_line_MHz": 7.4}, "Ga1": {"Vzz_1e21_V_per_m2": -4.43, "asymmetry": 0.08, "isotope": "69Ga", "quadrupole_coupling_size_MHz": 18.3, "highest_NQR_line_MHz": 9.17}, "Ga2": {"Vzz_1e21_V_per_m2": -4.94, "asymmetry": 0.64, "isotope": "69Ga", "quadrupole_coupling_size_MHz": 20.4, "highest_NQR_line_MHz": 10.9}}}, "ground_state": {"method": "r²SCAN", "program": "dft", "energy_above_hull_meV_per_atom": 20, "magnetic_order": "none"}, "notes_on_the_results": {"notes": ["By Löwdin's projections, Cu's d orbitals hold 9.70 electrons, and dxy + dx²−y² − (dxz + dyz)/2 − dz² is −0.02, with z along the axis of Vzz. These counts move charge from anions to cations, so they compare only between sites with like neighbours, and to about 0.03 electron. A positive imbalance makes Vzz more positive, but uneven p orbitals, which aren't counted, often outweigh it.", "At Ca1, Ca2, Ga1 and Ga2, a coarser mesh of k-points may change the gradient by up to a quarter, or by 0.04 × 10²¹ V/m² where it is small."]}, "run_times": {"this_property": ["r²SCAN single point with electric field gradients, 2 runs (16 atoms): 18 s (288 k-points) and 34 s (720 k-points) on 16 vCPUs (AMD EPYC).", "r²SCAN single point (16 atoms, 288 k-points): 21 s on 16 vCPUs (AMD EPYC).", "Together these used 19 vCPU-minutes."]}}